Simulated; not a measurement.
{"formula": "K2EuBr4", "space_group": "Pbam", "property": "magnetic ordering temperature, exchange couplings and magnons", "method": {"name": "r²SCAN+U (U = 5.4 eV on Eu) linear response, with a classical Monte Carlo", "program": "The DFT code and UppASD 6.0.2", "known_error": "It gave 0.5 to 2.9 times the measured one, and came within a quarter for none."}, "notes": ["These values belong to the calculated collinear order, which may well not be the real one, and another order would have others.", "The spins are turned slightly, with all the electrons free to relax, and the energy is mapped on E = −Σ J e·e over pairs of unit vectors, so a positive J favours parallel spins.", "The Curie–Weiss temperature is much rougher than an ordering temperature, and can have the wrong sign where couplings compete.", "A coupling's neighbours are the number of such pairs that an atom of its first site has, on average.", "With the same couplings, quantum spins S would have mean-field and Curie–Weiss temperatures (S + 1)/S times as large as these classical ones.", "The model leaves out the spins' dipolar energy, which matters where they order at a few kelvin.", "With a U the couplings and magnons may still be too strong. Classical spins order too low, which can hide that in the temperature.", "The remaining notes are on the crystal's structure and ground state.", "r²SCAN can make the volume of a compound of divalent Eu 5% too small.", "r²SCAN puts europium's filled 4f states too high, so the real gap may be much wider than r²SCAN's.", "r²SCAN+rVV10 can choose the wrong magnetic order, or give one to a crystal that really has none."], "caution": "The crystal's structure or ground state is in some doubt; see the notes after the results.", "values": {"curie_temperature_K": 0.34, "mean_field_temperature_K": 0.68, "curie_weiss_temperature_K": 0.68, "model_keeps_the_order": true, "magnon_bandwidth_meV": 0.11, "spin_wave_stiffness_meV_Å2": 0.18, "exchange_stiffness_pJ_per_m": 0.0, "mean_spins_with_what_they_induce_μB": {"Eu": 7.0}, "chief_couplings": [{"pair": "Eu–Eu", "distance_Å": 4.58, "neighbours": 2, "J_meV": 0.07}, {"pair": "Eu–Eu", "distance_Å": 7.76, "neighbours": 4, "J_meV": 0.01}]}, "structure": {"cell": {"a": 8.111, "b": 13.226, "c": 4.579}, "sites": [["K", "4g", 0.0849, 0.3174, 0], ["Eu", "2b", 0, 0, 0.5], ["Br", "4g", 0.2356, 0.0486, 0], ["Br", "4h", 0.1357, 0.7912, 0.5]], "relaxed_in": "r²SCAN+rVV10", "starting_structure": "a guess, made by putting other elements into another crystal's structure, and relaxing or resizing it with learned potentials"}, "ground_state": {"method": "r²SCAN+rVV10", "program": "dft", "energy_above_hull_meV_per_atom": 16, "magnetic_order": "ferromagnetic", "kind_of_order_is_decided_in_this_method": false}, "notes_on_the_results": {"notes": ["Europium's couplings are weak, so they can be sensitive to the PAW data, to the U, and to the orbitals on which that acts, which here are orthogonalised pseudo-atomic ones.", "In this calculation it is an insulator.", "All of one atom's couplings add up to: Eu +0.18 meV. The model fades them out between 7 and 14 Å, and each sum is of the faded ones, though the chief couplings are given whole.", "In the model this order is stable against every small turn, so no spiral, canting or other order lies lower.", "The magnons are from linear spin-wave theory without anisotropy. Their stiffness is the geometric mean of three principal values that run from 0.09 to 0.38 meV Å².", "The response is on a k-mesh of 48 points, with a smearing of 0.05 eV.", "The remaining notes are on the crystal's structure and ground state.", "The magnetic order is undecided, since the lowest states are too close to rank with confidence.", "The gap depends on the order: in r²SCAN+rVV10 and on the same k-points, another state, with opposed spins and no net moment, has a gap that is 0.08 eV wider."]}, "run_times": {"this_property": ["r²SCAN+U single point (14 atoms, 30 k-points, spin-polarised, light settings): 39 s on 4 vCPUs (Intel Xeon).", "r²SCAN+U single point with exchange couplings (14 atoms, 48 k-points, spin-polarised): 7.3 min on 8 vCPUs (Intel Xeon).", "UppASD, classical Heisenberg Monte Carlo temperature scan with the model's ground state and spin waves (2 spins and 46 couplings per cell, supercells of some thousands of spins): 61 s on 2 vCPUs (AMD EPYC).", "Together these used 63 vCPU-minutes."]}}